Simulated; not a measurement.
{"formula": "Ba2YCu3O7", "space_group": "Pmmm", "property": "the elastic constants, and the bulk, shear and Young's moduli", "method": {"name": "small strains, starting from the crystal as relaxed in PBE+D3", "program": "our DFT code", "run_in": "PBE+D3", "as_run": ["Our DFT code strained the relaxed crystal, in PBE+D3."], "by_quantity": ["bulk modulus: PBE+D3, Hill's mean"], "in_general": "The cell is strained slightly along each independent direction, its atoms are relaxed, and the elastic constants are read from the stresses, in the ground state's own method and magnetic order. The moduli are Hill's means for a dense polycrystal at 0 K. They say how a perfect crystal gives at first, and nothing of when it yields or breaks. Our DFT code, VASP or ABINIT gives the forces and stresses, and our own scripts fit the constants to them. Outside our DFT code they also relax the atoms, and they correct VASP's stress for its cutoff."}, "notes": ["Our DFT code strained the relaxed crystal, in PBE+D3."], "values": {"bulk_modulus_in_GPa": 121, "shear_modulus_in_GPa": 59, "Young's_modulus_in_GPa": 153}, "structure": {"cell": {"a": 3.804, "b": 3.896, "c": 11.616}, "sites": [["Ba", "2q", 0, 0, 0.3191], ["Y", "1a", 0, 0, 0], ["Cu", "1h", 0.5, 0.5, 0.5], ["Cu", "2t", 0.5, 0.5, 0.1477], ["O", "1d", 0.5, 0, 0.5], ["O", "2r", 0, 0.5, 0.1209], ["O", "2s", 0.5, 0, 0.1227], ["O", "2t", 0.5, 0.5, 0.3388]], "relaxed_in": "PBE+D3", "starting_structure": "a measured one from the Crystallography Open Database"}, "notes_on_the_results": {"notes": ["Elastic constants in GPa (atoms relaxed under strains of about 2%, x along a and y in the plane of a and b): C₁₁ = 224, C₁₂ = 122, C₁₃ = 67.6, C₂₂ = 242, C₂₃ = 64.7, C₃₃ = 159, C₄₄ = 52.3, C₅₅ = 43.5, C₆₆ = 86.6.", "A polycrystal, by Hill's mean: bulk modulus 121 GPa, shear modulus 59.2 GPa, Young's modulus 153 GPa, Poisson's ratio 0.29."]}, "run_times": {"this_calculation": ["Our DFT code, PBE+D3 relaxation in a fixed cell for the elastic constants, 6 runs (13 atoms, 1,836 k-points, 6 steps): 2.0 to 7.4 min each on 16 vCPUs, summing to 22 min."]}}